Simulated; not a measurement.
{"formula": "VSe2", "space_group": "P6_3/mmc", "property": "band gap and magnetic moments under pressure", "method": {"name": "r²SCAN+rVV10, from cells of slightly less and more volume with the shape and atoms relaxed, at 0 K", "program": "dft", "known_error": "In our tests of r²SCAN on nine mostly stiff crystals without moments, the gap's dE/d ln V was on average 1.0 eV from the measured one and its dE/dP 7 meV per GPa, though a soft crystal's error per GPa can be many times that, and those tests say nothing of a magnet's slopes."}, "notes": ["Its molecules, chains or layers are only weakly bound to one another, so the modulus, and any slope per GPa, is rough.", "The remaining notes are on the crystal's structure and ground state.", "Without a U, the gap in r²SCAN+rVV10 of a compound with moments on an open d shell can be several times too narrow.", "r²SCAN+rVV10 can choose the wrong magnetic order, or give one to a crystal that really has none."], "caution": "Some of these results are doubtful; see the notes after them.", "values": {"gap_slope_with_pressure_meV_per_GPa": -62.5, "gap_slope_with_log_volume_eV": 1.97, "least_direct_gap_slope_with_log_volume_eV": -0.22, "log_moment_slope_with_log_volume": 0.43, "hydrostatic_bulk_modulus_GPa": 31.5}, "measured": ["Measured on VSe2 (1T trigonal, P-3m1): bulk modulus 46.5 GPa (300 K, high-pressure powder x-ray diffraction)."], "structure": {"cell": {"a": 3.338, "c": 12.753}, "sites": [["V", "2b", 0, 0, 0.25], ["Se", "4f", "1/3", "2/3", 0.1261]], "relaxed_in": "r²SCAN+rVV10", "starting_structure": "a calculated one from the Open Quantum Materials Database"}, "ground_state": {"method": "r²SCAN+rVV10", "program": "dft", "energy_above_hull_meV_per_atom": 6, "band_gap_eV": 0.31, "magnetic_order": "antiferromagnetic"}, "notes_on_the_results": {"notes": ["With 1% less and more volume (steps of 0.01 in ln V), and the shape and atoms relaxed, in the same magnetic order, the pressure changes by +0.33 and −0.30 GPa, which is a bulk modulus of 31.5 GPa. Each 1% of volume changes a by 0.11% and c by 0.78%.", "The r²SCAN+rVV10 gap changes by −21 meV when squeezed and by +19 meV when stretched, so dE/d ln V is 1.97 eV and dE/dP is −62.5 meV per GPa.", "The least direct gap changes by +2 meV when squeezed and by −2 meV when stretched, so its dE/d ln V is −0.22 eV and its dE/dP is 7.0 meV per GPa.", "The integral of the spin density's size, which is 0.51 μB per atom, changes by −0.43% when squeezed and by +0.42% when stretched, so d ln m/d ln V is 0.43.", "A slope of under 1 eV in the volume is within the method's error, so even its sign is unsure."]}, "run_times": {"this_property": ["r²SCAN+rVV10 relaxation in a fixed cell, 5 runs (6 atoms, 363 k-points, spin-polarised): from 7 s (1 step) to 11 s (3 steps) on 16 vCPUs (AMD EPYC), summing to 45 s.", "r²SCAN+rVV10 single point with band energies, 3 runs (6 atoms, 363 k-points, bands at 48 k-points, spin-polarised): 17 to 18 s each on 4 vCPUs (AMD EPYC), summing to 52 s.", "Together these used 15 vCPU-minutes."]}}